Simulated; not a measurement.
{"formula": "Li7TaO6", "space_group": "R3", "property": "point defect", "of": {"defect": "interstitial Li"}, "method": {"name": "r²SCAN supercell at one k-point, searched from several starting structures in PBEsol, corrected for its size, and set against HSE06's band edges", "program": "VASP 6.6.1, with our DFT code for the band edges and the permittivity, and pydefect 0.10.1 for the correction", "known_error": "This sort of defect wasn't checked systematically, but donors' levels deeper than 0.1 eV were 0.4 eV from measured ones on average, and anion vacancies' 0.6 eV; formation energies were 0.5 eV off for Schottky and Frenkel pairs, nearly all in halides, and a like calculation of neutral oxygen vacancies was 0.8 eV off."}, "notes": ["Charges from +1 to −1 were calculated, in a supercell of 84 atoms whose images lie 9.7 Å apart. There, at one mean-value k-point, away from Γ, VASP relaxed six defect structures with PBEsol, and then, with r²SCAN, the best at each charge that the defect held. A relaxation stops, often at its first step in the second functional, once it is predicted to gain under 4 meV more in the first or 8 meV in the second, and that gain is counted. One that runs out of steps may have up to 50 meV left. The size correction (after Kumagai and Oba) uses a static permittivity of 11.4 to 14.2 by axis.", "Only its likeliest places were calculated, so a lower one may have been missed. Only the nearest neighbours are listed, so longer bonds may be left out. In such a compound of Ta, HSE06's gap may be too wide as well as too narrow, and the levels' depths err with it. The edges' error also passes into the formation energies of charged states, and of those with a shallow or localised carrier.", "The remaining notes are on the crystal's structure and ground state.", "In a wide-gap oxide of Ti, V, Nb, Ta, Mo or W, the gap in r²SCAN is typically 0 to 15% below the measured edge of absorption, by our tests."], "values": {"host_band_gap_eV": 6.1, "stable_charges": [1, 0], "further_charges_may_be_stable": true, "transition_levels": [{"charges": "+1/0", "above_valence_band_eV": 4.68, "below_conduction_band_eV": 1.42, "kind": "electron localised at the defect"}], "formation_energy_with_fermi_level_at_valence_band_top_eV": {"+1": -4.29, "0": 0.39}, "formation_energy_with_fermi_level_in_mid_gap_eV": -1.24, "growth_for_these_energies": {"favours_the_defect": "most", "chemical_potentials_from_elements_at_0_K_eV": {"Li": -0.38}, "in_equilibrium_with": ["the phases into which the crystal would decompose, in its place", "elemental Ta", "solid Li₂O from the Materials Project"]}, "opposite_growth": {"chemical_potentials_from_elements_at_0_K_eV": {"Li": -2.42}, "in_equilibrium_with": ["the phases into which the crystal would decompose, in its place", "O₂ gas at 1000 K and 1 bar", "solid Li₈Ta₂O₉ (structure by analogy)"], "adds_to_formation_energy_eV": 2.04}, "unpaired_electrons": {"+1": 0, "0": 1}, "capture_of_a_carrier": {"charge_before": 0, "captures": "hole", "zero_phonon_line_eV": 4.68, "relaxation_energy_eV": 1.19, "mean_phonon_energy_meV": 85, "huang_rhys_factor": 13.9, "classical_barrier_to_nonradiative_capture_eV": 2.57, "emission_peak_if_radiative_eV": 3.49, "emission_width_at_300_K_eV": 0.78}}, "structure": {"cell": {"a": 5.516, "c": 14.574}, "sites": [["Li", "3a", 0, 0, 0], ["Li", "9b", 0.0059, 0.3893, 0.4619], ["Li", "9b", 0.0163, 0.7291, 0.564], ["Ta", "3a", 0, 0, 0.3475], ["O", "9b", 0.0487, 0.6766, 0.0949], ["O", "9b", 0.0555, 0.3539, 0.932]], "relaxed_in": "r²SCAN", "starting_structure": "a calculated one from the Materials Project"}, "ground_state": {"method": "r²SCAN", "program": "our DFT code", "energy_above_hull_meV_per_atom": 35, "magnetic_order": "none"}, "notes_on_the_results": {"notes": ["Aligned by the mean electrostatic potential, HSE06's valence-band top lies 0.77 eV below r²SCAN's, and its conduction-band bottom 0.32 eV above r²SCAN's, whose gap is 5.01 eV with the supercell's settings. These values leave out spin–orbit coupling, which narrows the ground state's gap by 0.05 eV. Unless it is said below, a deep level stays put while those edges move, so its depth changes by that edge's shift.", "At the level (+1/0) the electron is localised on a single Ta (one with 6 O neighbours). Its energy is taken from the orbital that it fills, in the distorted cell with that orbital empty, since r²SCAN would spread it out, and moves with the conduction-band bottom from r²SCAN to HSE06. It isn't known whether the defect can turn negative, since no starting structure put a second electron into the first one's distortion.", "At a charge of +1, it has 6 O at 2.10 to 2.41 Å and 6 Li at 2.43 to 2.56 Å. At a charge of 0 the defect has the localised electron. 76% of its orbital is on one Ta. The Ta's 6 bonds to O, of 1.98 to 2.06 Å, lengthen by between 0.03 and 0.10 Å.", "These energies put the crystal 35 meV per atom above its competing phases of other formulas, so it is taken as level with them, which narrows the chemical potentials' range or fixes them. From its element at 0 K, whatever else that would form, it costs 0.38 eV less.", "At a charge of 0 the defect can capture a hole from the valence-band top, which frees 4.68 eV. The atoms then move, by 1.3 amu^½ Å in mass-weighted distance, and give 1.19 eV to phonons, so the emission peaks at 3.49 eV. Of that relaxation, 0.48 eV is the correction for the cell's size, mostly for the ions' polarisation beyond it. The motion and its forces are only those within the cell. By the forces that set off that motion, the phonons' mean energy is 85 meV, and so the Huang–Rhys factor is 14. That makes the band 0.75 eV wide at half its height in the cold, and 0.78 eV at 300 K. The two states' parabolas cross 2.6 eV up, which is the classical barrier to capture without light. Any error in HSE06's gap passes into these energies. Stiff modes rule the phonons' mean energy, so the Huang–Rhys factor is a lower bound. The hole is taken from its band's edge, though by this method it first traps itself in this crystal, by 0.92 eV, which would lower the zero-phonon line by as much. In our tests in GaN, this method's emission peaks were 0.15 to 0.9 eV too low.", "By this method an electron also traps itself in the perfect crystal, by 0.88 eV, so no more than the rest of its depth binds it to the defect.", "O₂ is taken as no richer than at 1000 K and 1 bar, and all else is at 0 K. With the Fermi level less than 4.29 eV above the valence-band top its energy is below zero, so it would form until it had pushed the Fermi level back."]}, "run_times": {"this_property": ["Our DFT code, HSE06 single point with band energies (14 atoms, 50 k-points, bands at 4 k-points): 29 s on 16 vCPUs (AMD EPYC).", "Our DFT code, r²SCAN single point with band energies (14 atoms, 196 k-points, bands at 4 k-points): 10 s on 4 vCPUs (AMD EPYC).", "Our DFT code, r²SCAN DFPT Γ-point phonons, permittivity and Born charges with their ground state (14 atoms, 4×4×4 k-mesh, further k-points of its own for the field's response): 13 s on 16 vCPUs (AMD EPYC).", "pydefect, finite-size charge corrections, 10 runs: 2 to 3 s each on 4 vCPUs, summing to 21 s.", "Its runs, timed or not, include those on the perfect crystal, and any on an element, but not those behind its hull of competing phases."]}}